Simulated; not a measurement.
{"formula": "RbGaH2AsO4F3", "space_group": "C2/c", "property": "electric field gradients and quadrupole couplings", "method": {"name": "r²SCAN", "program": "dft", "known_error": "In our tests on 74 crystals, 83 quadrupole couplings of various elements lay typically 10% from the measured ones, and within 25% four times in five, though small ones can be far off."}, "notes": ["The gradients are for atoms at rest. Vzz is the tensor's principal value of largest size. A coupling is the size of eQVzz/h, for the isotope's tabulated quadrupole moment Q (Stone, IAEA, INDC(NDS)-0833, 2021). A site's number counts its element's sites in the structure's order.", "Our tests had no ²H. Where water or a CH₃, NH₃ or NH₄ group turns, a measured coupling is an average, and can be far smaller.", "The remaining notes are on the crystal's structure and ground state.", "The gap in r²SCAN is typically 20 to 30% too narrow, by our tests."], "caution": "Some of these results are doubtful; see the notes after them.", "values": {"sites": {"Rb": {"Vzz_1e21_V_per_m2": 5.15, "asymmetry": 0.73, "isotope": "87Rb", "quadrupole_coupling_size_MHz": 16.6, "highest_NQR_line_MHz": 9.01}, "Ga": {"Vzz_1e21_V_per_m2": 6.25, "asymmetry": 0.28, "isotope": "69Ga", "quadrupole_coupling_size_MHz": 25.8, "highest_NQR_line_MHz": 13.1}, "H": {"Vzz_1e21_V_per_m2": 2.98, "asymmetry": 0.14, "isotope": "2H", "quadrupole_coupling_size_MHz": 0.206, "highest_NQR_line_MHz": 0.162}, "As": {"Vzz_1e21_V_per_m2": -4.33, "asymmetry": 0.84, "Vzz_axis": "at 33° to its shortest bond (to O)", "isotope": "75As", "quadrupole_coupling_size_MHz": 32.6, "highest_NQR_line_MHz": 18.1}, "O1": {"Vzz_1e21_V_per_m2": 13.8, "asymmetry": 0.39, "isotope": "17O", "quadrupole_coupling_size_MHz": 8.57, "highest_NQR_line_MHz": 2.5}, "O2": {"Vzz_1e21_V_per_m2": 13.2, "asymmetry": 0.98, "isotope": "17O", "quadrupole_coupling_size_MHz": 8.15, "highest_NQR_line_MHz": 2.16}, "F1": {"Vzz_1e21_V_per_m2": 10.8, "asymmetry": 0.28}, "F2": {"Vzz_1e21_V_per_m2": 10.5, "asymmetry": 0.17}}}, "structure": {"cell": {"a": 11.887, "b": 8.628, "c": 7.281, "beta": 120.76}, "sites": [["Rb", "4c", 0.25, 0.25, 0], ["Ga", "4a", 0, 0, 0], ["H", "8f", 0.2014, 0.4123, 0.4188], ["As", "4e", 0, 0.3022, 0.25], ["O", "8f", 0.0645, 0.2001, 0.132], ["O", "8f", 0.1214, 0.4236, 0.4286], ["F", "4e", 0, 0.9173, 0.25], ["F", "8f", 0.1735, 0.0661, 0.6095]], "relaxed_in": "r²SCAN", "starting_structure": "a calculated one from the Materials Cloud three-dimensional crystals database, as copied in the data set Massive Atomic Diversity"}, "ground_state": {"method": "r²SCAN", "program": "dft", "energy_above_hull_meV_per_atom": 0, "magnetic_order": "none"}, "notes_on_the_results": {"notes": ["By Löwdin's projections, As's p orbital along the axis of Vzz holds 0.62 electrons, and the two across it 0.65 each on average. These counts move charge from anions to cations, so they compare only between sites with like neighbours, and to about 0.03 electron. In our tests an imbalance of under 0.2 electron followed the gradient poorly.", "Where the asymmetry is near 1, Vzz's sign and axis say little."]}, "run_times": {"this_property": ["r²SCAN single point with electric field gradients (24 atoms, 5×5×5 k-mesh): 9 s on 16 vCPUs (AMD EPYC).", "r²SCAN single point (24 atoms, 5×5×5 k-mesh): 15 s on 16 vCPUs (AMD EPYC).", "Together these used 6.4 vCPU-minutes."]}}